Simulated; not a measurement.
{"formula": "Ba2IrZn", "space_group": "Amm2", "property": "plasma frequency and Fermi velocity", "method": {"name": "r²SCAN", "program": "The DFT code and BoltzTraP2 26.3.1", "known_error": "In our tests on 28 metals, its plasma frequencies missed the measured ones by 13% in the median and were mostly too high, most of all in the magnets Fe and FeSn, at 1.7 and 2.6 times the measured."}, "notes": ["BoltzTraP2 interpolated the bands from 268 irreducible k-points. The sums over the Fermi surface are at 300 K, without spin–orbit coupling. The plasma frequency is Drude's, unscreened. All electrons are taken to have one mean free path λ, which isn't calculated. Correlations that make electrons heavier are left out."], "caution": "The crystal's structure or ground state is in some doubt; see the notes after the results.", "values": {"plasma_frequency_eV": 3.21, "rms_fermi_velocity_1e5_m_per_s": 4.48, "resistivity_times_mean_free_path_1e-16_ohm_m2": 22.7, "lowest_plasma_frequency_eV": 1.99, "highest_plasma_frequency_eV": 4.3, "resistivity_times_mean_free_path_along_best_axis_1e-16_ohm_m2": 13.6, "resistivity_times_mean_free_path_along_worst_axis_1e-16_ohm_m2": 53.5}, "structure": {"cell": {"a": 4.568, "b": 4.714, "c": 11.735}, "sites": [["Ba", "2a", 0, 0, 0], ["Ba", "2b", 0.5, 0, 0.2808], ["Ir", "2a", 0, 0, 0.6804], ["Zn", "2b", 0.5, 0, 0.5916]], "relaxed_in": "r²SCAN", "starting_structure": "a calculated one from the Alexandria database"}, "ground_state": {"method": "r²SCAN", "program": "dft", "energy_above_hull_meV_per_atom": 75, "magnetic_order": "none"}, "notes_on_the_results": {"notes": ["The plasma frequency is 4.30 eV along a, 2.90 along b and 1.99 along c, with a root mean square of 3.21. On their own k-mesh, these sums have 0.62 states per eV and atom at the Fermi level.", "The resistivity times λ is 13.6 × 10⁻¹⁶ Ω m² along a, 24.9 along b and 53.5 along c, with a harmonic mean of 22.7.", "The remaining notes are on the crystal's structure and ground state.", "The crystal lies 75 meV per atom above another structure of this formula, one from OQMD in space group R3m."]}, "run_times": {"this_property": ["r²SCAN single point with band energies, 3 runs (4 atoms, 420 k-points): from 27 s (bands at 106 k-points) to 43 s (bands at 320 k-points) on 4 vCPUs (Intel Xeon), summing to 1.8 min.", "BoltzTraP2, band interpolation and Boltzmann transport, 2 runs (4 atoms, 2 bands): 2 s (106 irreducible k-points) and 2 s (268 irreducible k-points) on 4 vCPUs (AMD EPYC).", "Together these used 7.4 vCPU-minutes."]}}